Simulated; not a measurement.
{"formula": "ZrNiGa2", "space_group": "Cmcm", "property": "relaxed structure and formation energy", "method": {"name": "r²SCAN", "program": "dft", "known_error": "On alloys and other crystals with few anions or none in our tests, it missed measured formation enthalpies by 0.05 eV per atom and volumes by 1.5% on average. Its competing phases and elements may have used any of our builds. Put on one zero, their energies agreed within 0.13 meV per atom in nine of ten, but about one magnetic run in fifty ended in another state."}, "notes": ["A learned potential took the relaxation's first steps, and DFT finished it. No distortion of lower symmetry was looked for, except any that an order of spins or orbitals brings, so the crystal may be unstable against one.", "The hull is built from a list of measured and predicted phases of these elements, in the same method. Most of those were relaxed by a learned potential and then loosely by DFT, which in a few left the potential's cell as it was.", "In our tests the cohesive energies of 22 transition metals missed by 0.4 eV per atom on average, and a compound carries its elements' errors in proportion.", "The states at the Fermi level are averaged over about 0.1 eV.", "The formation energy is relative to ω-Zr (lower in r²SCAN than its usual form), ferromagnetic fcc Ni and α-Ga."], "structure": {"cell": {"a": 4.06, "b": 9.566, "c": 6.295}, "sites": [["Zr", "4c", 0, 0.0769, 0.25], ["Ni", "4c", 0, 0.7932, 0.25], ["Ga", "8f", 0, 0.3671, 0.0503]], "relaxed_in": "r²SCAN", "before_relaxation": {"source": "a calculated one from the Alexandria database", "space_group": "Cmcm", "cell": {"a": 4.101, "b": 9.664, "c": 6.342}, "sites": [["Zr", "4c", 0, 0.0771, 0.25], ["Ni", "4c", 0, 0.7941, 0.25], ["Ga", "8f", 0, 0.3675, 0.0496]]}}, "values": {"formation_energy_eV_per_atom": -0.642, "energy_above_hull_meV_per_atom": 0, "cohesive_energy_eV_per_atom": 4.65, "band_gap_eV": 0.0, "states_at_fermi_level_per_eV_per_atom": 0.48, "unenhanced_sommerfeld_coefficient_mJ_per_K2_per_mol_of_atoms": 1.14, "density_g_per_cm3": 7.86, "volume_Å3_per_atom": 15.28, "magnetic_order": "none", "dimensions_of_bonding": 3, "is_polar": false, "nearest_neighbours_Å": {"Ni–Ga": 2.43, "Zr–Ni": 2.71}, "neighbours": {"Zr": "3 Ni (1 at 2.71 and 2 at 2.90 Å), 10 Ga (4 at 2.83, 2 at 3.05 and 4 at 3.12 Å) and 2 Zr at 3.47 Å [2 more Ni at 3.38 Å]", "Ni": "6 Ga (2 at 2.43 and 4 at 2.49 Å) and 3 Zr (1 at 2.71 and 2 at 2.90 Å)", "Ga": "3 Ni (1 at 2.43 and 2 at 2.49 Å), 2 Ga at 2.51 and 2.62 Å and 5 Zr (2 at 2.83, 1 at 3.05 and 2 at 3.12 Å) [2 more Ga at 3.09 Å]"}, "shortest_distances_of_other_pairs_Å": {"Ni–Ni": 3.84}, "lowest_mixture_of_other_formulas": [{"formula": "ZrNiGa", "space_group": "P-62m", "share_of_atoms": 0.45, "formation_energy_eV_per_atom": -0.691, "structure_is_from": "the Materials Project"}, {"formula": "ZrGa2", "space_group": "Imma", "share_of_atoms": 0.3, "formation_energy_eV_per_atom": -0.642, "structure_is_from": "our own calculations"}, {"formula": "Ni2Ga3", "space_group": "P-3m1", "share_of_atoms": 0.25, "formation_energy_eV_per_atom": -0.426, "structure_is_from": "the Materials Project"}], "energy_above_that_mixture_meV_per_atom": -31}, "notes_on_the_results": {"notes": ["The ZrGa₂ in the mixture lies 26 meV per atom below a measured form, which is in space group Cmmm (COD 1522709).", "Another structure of this formula, one from the Materials Project in space group I4mm, lies 13 meV per atom above the crystal.", "The relaxed crystal is itself among the listed phases, one from Alexandria.", "No lower state came from starting with parallel or opposed spins."]}, "run_times": {"relaxation_and_ground_state": ["The learned potential PET-OMat, first guess at the structure, which DFT may not use (8 atoms): 11 s on 4 vCPUs (AMD EPYC).", "r²SCAN single point, 8 runs (8 atoms): from 9 s (72 k-points, spin-polarised) to 22 s (800 k-points) on 4 vCPUs (AMD EPYC), summing to 1.9 min.", "r²SCAN single point, 4 runs (16 atoms, spin-polarised, light settings): from 12 s (150 k-points) to 15 s (144 k-points) on 16 vCPUs (AMD EPYC), summing to 53 s.", "r²SCAN relaxation, 2 runs (8 atoms): 8 s (288 k-points, 6 steps) and 10 s (800 k-points, 4 steps) on 16 vCPUs (AMD EPYC).", "r²SCAN single point with band energies (8 atoms, 384 k-points, bands at 330 k-points): 13 s on 16 vCPUs (AMD EPYC).", "Together these used 31 vCPU-minutes."]}}